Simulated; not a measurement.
{"formula": "Cu2MnSnS4", "space_group": "I-42m", "property": "piezoelectric response", "method": {"name": "r²SCAN, from the Berry phases and stresses of strained cells, the Born charges and the vibrations at Γ, at 0 K, with those charges from Berry phases, and with the electronic permittivity in PBEsol+U (U = 3.9 eV on Mn), in its magnetic order and averaged over that order's domains", "program": "dft", "known_error": "In our tests of r²SCAN on three crystals like wurtzite, d₃₃ was 2 to 20% from the measured one, and a soft crystal's coefficients, or those whose electrons' and atoms' parts largely cancel, can be much further off; none of those tests was on a magnet."}, "notes": ["The coefficients are the independent ones of one structural domain, in Voigt's notation, with x along a and y in the plane of a and b. e is for a held strain, and d for a free crystal.", "The values leave out spin–orbit coupling.", "The remaining notes are on the crystal's structure and ground state.", "r²SCAN can choose the wrong magnetic order, or give one to a crystal that really has none."], "caution": "Some of these results are doubtful; see the notes after them.", "values": {"largest_longitudinal_e_C_per_m2": null, "largest_longitudinal_d_pC_per_N": null, "largest_shear_d_pC_per_N": null, "size_of_hydrostatic_d_pC_per_N": null, "largest_longitudinal_g_mV_m_per_N": null, "largest_thickness_coupling_k2_percent": null, "largest_shear_thickness_coupling_k2_percent": null, "largest_clamped_film_e31f_C_per_m2": null, "largest_harvesting_figure_GPa": null, "e_C_per_m2": null, "d_pC_per_N": null}, "structure": {"cell": {"a": 5.485, "c": 10.806}, "sites": [["Cu", "4d", 0, 0.5, 0.25], ["Mn", "2a", 0, 0, 0], ["Sn", "2b", 0, 0, 0.5], ["S", "8i", 0.2482, 0.2482, 0.1349]], "relaxed_in": "r²SCAN", "starting_structure": "a calculated one from the Materials Project"}, "ground_state": {"method": "r²SCAN", "program": "dft", "energy_above_hull_meV_per_atom": 8, "magnetic_order": "antiferromagnetic"}, "notes_on_the_results": {"notes": ["Perturbation theory here doesn't take r²SCAN with spin, so the electronic permittivity, on which k² and g rest in part, is PBEsol+U's. HSE06 gave no electronic permittivity. The response to a field didn't converge with the k-points of our usual mesh, and no finer one was run. So PBEsol stood in for HSE06, with a U of 3.9 eV on Mn. In our tests PBEsol+U's value was 8 to 34% above HSE06's in seven magnets, and 81% in one with a narrow gap, so it doesn't compare well with another crystal's in HSE06.", "The numbers that follow are only as calculated, and are too unsure to count as results. In PBEsol+U the least direct gap is only 0.24 eV, under our limit of 0.3 eV, below which the response to a field may not be converged. The response to a field didn't converge with the k-points. The DFT code puts the error of ε∞ at 0.85.", "Piezoelectric stress coefficients, with x along a and y in the plane of a and b: e₁₄ = 0.22 and e₃₆ = 0.14 C/m². Strain coefficients, for a free crystal, as calculated but too unsure to count: d₁₄ = 6.5 and d₃₆ = 3.6 pC/N.", "Elastic constants, with the atoms free and no field: C₁₁ = 92.4, C₁₂ = 65.1, C₁₃ = 60.9, C₃₃ = 94.2, C₄₄ = 34.4 and C₆₆ = 39.5 GPa.", "The longitudinal e is largest in size along (x, y, z) = (0.58, 0.58, 0.58), at +0.23 C/m². Of that, −0.67 comes from the electrons with the atoms held, and +0.90 from the atoms' shifts.", "A plate's most nearly longitudinal thickness vibration has a coupling k² of up to 0.4%, with the plate's normal along (x, y, z) = (0.57, 0.57, 0.59). Along it, the static permittivity with the cell held is 13.4, and the stiffness against stretching is 121 GPa. A shear thickness vibration's k² is up to 1.2%, with the normal along the lattice's [110]. Its motion is along (x, y, z) = (0.00, 0.00, 1.00), with an e of 0.22 C/m² in size and a stiffness at zero field of 34.4 GPa. The static permittivity along that normal is 13.5.", "In a film that its substrate holds in the plane, the transverse coefficient e₃₁,f, which is the charge on its faces for a stretch in the plane, is up to 0.23 C/m² in size, with the film's normal along (x, y, z) = (0.57, 0.57, 0.59). With that normal, e₃₁,f is −0.23 C/m² for a stretch along (x, y, z) = (−0.42, −0.42, 0.81), against −0.18 for one across that. Of the −0.23, +0.64 comes from the electrons with the atoms held, and −0.87 from the atoms' shifts, to which the vibration at 234 cm⁻¹ (73% S and 22% Cu, by kinetic energy) gives −0.47. The harvesting figure e₃₁,f²/ε is up to 0.5 GPa, with the normal along (x, y, z) = (0.57, 0.57, 0.59), where the film's relative permittivity is 13.4.", "In size, the largest longitudinal d is 3.2 pC/N, along (x, y, z) = (0.58, 0.58, 0.58). The largest voltage coefficient g of a plate with electrodes on its faces, which is d over the free crystal's permittivity, both along its normal, is 26.8 mV m/N, along (x, y, z) = (0.58, 0.58, 0.58). The largest shear coefficient of any cut is 6.5 pC/N in size, with the field along a, and the shear in the plane normal to the field. The crystal isn't polar, so an equal pressure on all sides gives no polarisation.", "The electrons' and the atoms' parts largely cancel, so e and the figures that follow from it are rough.", "A comparison in PBEsol, with a U of 3.9 eV on Mn, on the crystal relaxed again, gave no result. In PBEsol+U the least direct gap is only 0.23 eV, under our limit of 0.3 eV, below which the response to a field may not be converged. That relaxation, and any run in PBEsol with phonons or Berry phases, count in this record's times, but not in its values.", "The remaining notes are on the crystal's structure and ground state.", "Without a U, the gap in r²SCAN of a compound with moments on an open d shell can be several times too narrow."]}, "run_times": {"this_property": ["r²SCAN finite-difference Γ-point phonons with their ground state (16 atoms, 120 k-points, spin-polarised): 27 min on 16 vCPUs (AMD EPYC).", "r²SCAN single point with Berry-phase polarisation, 25 runs (16 atoms, 7×7×7 k-mesh, spin-polarised): 4.5 to 8.6 min each on 16 vCPUs (AMD EPYC), summing to 3.0 h.", "r²SCAN single point with Berry-phase polarisation, 9 runs (16 atoms, 9×9×9 k-mesh, spin-polarised): 8.7 to 17 min each on 32 vCPUs (AMD EPYC), summing to 1.8 h.", "HSE06 single point (16 atoms, 30 k-points, spin-polarised): 55 s on 16 vCPUs (AMD EPYC).", "HSE06 DFPT permittivity and Born charges with their ground state (16 atoms, 30 k-points, spin-polarised): 30 min on 32 vCPUs (AMD EPYC).", "PBEsol+U single point, 6 runs (16 atoms, spin-polarised): from 9 s (30 k-points) to 12 s (25 k-points, light settings) on 4 vCPUs (AMD EPYC), summing to 61 s.", "PBEsol+U single point, 3 runs (16 atoms, spin-polarised): from 11 s (120 k-points) to 17 s (160 k-points) on 16 vCPUs (AMD EPYC), summing to 42 s.", "PBEsol+U search for the lowest filling of the orbitals, 3 runs (16 atoms, spin-polarised, light settings): from 11 s to 17 s (both of those: 15 k-points) on 4 vCPUs (AMD EPYC), summing to 44 s.", "PBEsol+U single point with band energies, 6 runs (16 atoms, 120 k-points, spin-polarised): from 8 s (bands at 5 k-points) to 46 s (bands at 141 k-points) on 16 vCPUs (AMD EPYC), summing to 2.2 min.", "PBEsol+U DFPT permittivity and Born charges with their ground state, 2 runs (16 atoms, spin-polarised): 20 min (120 k-points, 672-point k-mesh for the field's response in a reduced basis) and 2.1 h (480 k-points) on 32 vCPUs (Intel Xeon).", "PBEsol+U relaxation (16 atoms, 64 k-points, spin-polarised, 5 steps): 17 s on 16 vCPUs (AMD EPYC).", "Together these used 206 vCPU-hours."]}}